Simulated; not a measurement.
{"formula": "RbNiIrCl6", "space_group": "P312", "property": "refractive index and optical absorption", "method": {"name": "r²SCAN+U+rVV10 by independent particles, moved to HSE06's gap, without excitons, local fields, phonons or spin–orbit coupling", "program": "dft", "known_error": "We have no test on magnets, and in our tests on 54 other crystals with direct gaps over 1.2 eV, it missed the refractive index measured below the gap by 3% on average."}, "notes": ["In a magnet one shift for all transitions is crude, and those within an ion's own shell, which colour many such crystals, are missing. If p, d or f levels of Ir form a band edge, spin–orbit coupling mixes them, which can brighten a weak or forbidden transition, though not one that parity forbids.", "Spin–orbit coupling, which is left out, narrows the band gap by an estimated 0.19 eV, and may move the onsets by as much.", "The onsets share the error of HSE06's gap. In our tests on 44 magnetic insulators of 3d metals, HSE06 missed the measured gap, mostly an edge of absorption, by 0.7 eV on average, and was usually too wide.", "The remaining notes are on the crystal's structure and ground state.", "In our tests on five chlorides and bromides, the gap in r²SCAN with a U was up to 1.5 eV too narrow.", "With spin–orbit coupling a gap in r²SCAN+U+rVV10 is usually too narrow, so it needn't be nearer the real one than the gap without.", "r²SCAN+U+rVV10 can choose the wrong magnetic order, or give one to a crystal that really has none."], "caution": "The crystal's structure or ground state is in some doubt; see the notes after the results.", "values": {"refractive_index_at_long_wavelengths": 1.83, "electronic_permittivity": 3.35, "refractive_index_at_589_nm": 1.87, "refractive_index_at_589_nm_by_polarisation": {"across c": 1.89, "along c": 1.83}, "birefringence_at_long_wavelengths": 0.053, "birefringence_at_589_nm": 0.066, "abbe_number": 26, "onset_of_direct_absorption_at_1_per_μm_eV": 3.68, "onset_above_band_gap_eV": 0.08, "onset_of_direct_absorption_at_10_per_μm_eV": 4.0, "direct_absorption_at_589_nm_per_μm": 0, "efficiency_of_an_ideal_solar_cell_0.5_μm_thick_by_direct_absorption_percent": 0.6}, "structure": {"cell": {"a": 6.133, "c": 7.384}, "sites": [["Rb", "1a", 0, 0, 0], ["Ni", "1d", "1/3", "2/3", 0.5], ["Ir", "1f", "2/3", "1/3", 0.5], ["Cl", "6l", 0.363, 0.0072, 0.6805]], "relaxed_in": "r²SCAN+U+rVV10 (U = 2.4 eV on Ni)", "starting_structure": "a calculated one from the Alexandria database"}, "ground_state": {"method": "r²SCAN+U+rVV10", "program": "dft", "energy_above_hull_meV_per_atom": 34, "magnetic_order": "ferromagnetic", "kind_of_order_is_decided_in_this_method": false}, "notes_on_the_results": {"notes": ["Every transition is moved up by 1.24 eV, which makes the least direct gap 3.68 eV, as in HSE06. The band gap in HSE06 is 3.60 eV, and without a phonon or the flip of a spin nothing is absorbed between the two.", "The transition across r²SCAN+U+rVV10's least direct gap, at M, is weak: its Kane energy 2|p|²/m is 0.05 eV, as a mean over polarisations (0.06 across c and 0.03 along c). That is summed over the 2 transitions within about 0.03 eV of the lowest. The first transition at that point whose mean Kane energy is 1 eV or more lies 2.56 eV higher.", "Up to 11 eV, the mean ε₂, smoothed by 0.1 eV, has peaks of 1.1 at 4.1 eV, 4.5 at 6.5 eV, 3.8 at 7.2 eV and 2.5 at 8.1 eV.", "The remaining notes are on the crystal's structure and ground state.", "The magnetic order is undecided, since the lowest states are too close to rank with confidence."]}, "run_times": {"this_property": ["HSE06 single point with band energies (9 atoms, 48 k-points, bands at 3 k-points, spin-polarised): 59 s on 16 vCPUs (Intel Xeon).", "r²SCAN+U+rVV10 single point with independent-particle optics (9 atoms, 192 k-points, 98 bands, k·p interpolation between the k-points, spin-polarised): 2.2 min on 4 vCPUs (Intel Xeon).", "r²SCAN+U+rVV10 single point with independent-particle optics (9 atoms, 192 k-points, 1 k-point for the optics, 27 empty bands, spin-polarised): 1.9 min on 4 vCPUs (Intel Xeon).", "Together these used 32 vCPU-minutes."]}}